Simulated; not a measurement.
{"material": "amorphous Y₅₇Zr₄₃ oxide", "family": "amorphous high-κ oxides", "design": {"base": "Zr", "second": "Y", "second_percent": 57, "third": null, "third_percent": 0, "fourth": null, "fourth_percent": 0, "nitrogen": 0}, "nominal_atomic_percent": {"O": 63.17, "Y": 20.99, "Zr": 15.84}, "method": "One cell of this glass, which learned potentials quenched from the melt and DFT then relaxed. One cell's values scatter about the glass's. Springs kept the hot anions from pairing. So fast a quench leaves more disorder than a real glass has, and the composition may really crystallise or unmix. VASP then calculated the cells in r²SCAN+rVV10 at one k-point, without spin. A cell counts as relaxed if no force is over 0.15 eV/Å. A learned potential proposes how the ions follow a strain or a field, and directions in which it slides are pinned. That can leave one cell's modulus a fifth too high. The moduli are Voigt's averages, an upper bound. Neighbours are counted within 1.32 times the cation's usual distance to its three nearest anions, and their means are over the cations. The mean bond length averages each kind of bond's median. The formation energy is from the elements' crystals and molecules, whose runs had their own cutoff and k-meshes, with no correction. The electrons' responses are plain r²SCAN's. The spectrum is of independent electrons on a finer mesh, with the empty bands raised by HSE06's shift. Tauc's line is fitted where α is 30,000 to 200,000 per cm, and no gap is given where it ends well below the cells' lowest transitions. The index is at 633 nm, from ε∞ in a finite field, with that spectrum's dispersion.", "check_against_measurements": {"summary": "Against measurements on dense films and bulk glasses of oxides and oxynitrides, this method's mean error, and its root-mean-square error in a change, were: density 1% low and 5% (45 cases); Young's modulus 18% low and 21% (29 cases); index 1% high and 3% (34 cases); dielectric constant κ 3% low and 37% (76 cases); Tauc gap 13% low and 23% (31 cases, and 1 with no value). Over amorphous materials of all sorts, they were 1% high and 2% for 50 bond lengths, and 1% high and 13% for 53 coordination numbers. No formation energy or thermal conductivity was compared.", "properties": {"density": {"bar": "met", "least_change_taken_as_resolved": "12%"}, "Young's modulus": {"bar": "missed, with an error in a change of 21% (23% among films), against a bar of 11% and 64% for predicting no change", "least_change_taken_as_resolved": "26%"}, "refractive index": {"bar": "missed, with an error in a change of 4.1% among films, against a bar of 3.5% and 19% for predicting no change", "least_change_taken_as_resolved": "7%"}, "dielectric constant κ": {"bar": "missed, with an error in a change of 37% (45% among films), against a bar of 15% and 90% for predicting no change", "least_change_taken_as_resolved": "57%"}, "Tauc gap": {"bar": "missed, with an error in a change of 23%, against a bar of 9% and 39% for predicting no change", "least_change_taken_as_resolved": "26%"}, "mean bond length": {"bar": "missed, with an error in a change of 2.7% among films, against a bar of 2% and 22% for predicting no change", "least_change_taken_as_resolved": "4%"}, "mean coordination number": {"bar": "missed, with an error in a change of 13% (15% among films), against a bar of 10% and 69% for predicting no change", "least_change_taken_as_resolved": "17%"}}}, "known_limit": "In the comparison with measurements, five of nine films with much La or Zr had a calculated κ of 1.6 to 1.8 times the measured one, though two of LaLuO₃ had a third too little. So a rise in κ that comes from adding either may not be real.", "atoms_in_the_cell": {"O": 65, "Y": 22, "Zr": 16}, "density_g_per_cm3": 5.341, "youngs_modulus_gpa": 141.742, "mean_coordination": 6.447, "mean_bond_length_angstrom": 2.235, "formation_energy_ev_per_atom": -3.789, "static_dielectric_constant": 22.21, "refractive_index": 2.076, "tauc_gap_ev": 5.31, "bulk_modulus_gpa": 132.371, "shear_modulus_gpa": 53.628, "electronic_dielectric_constant": 4.175, "hse06_gap_between_levels_at_gamma_ev": 4.804, "failures": [], "structure_from_the_learned_potential": {"cubic_cell_side_angstrom": 11.158, "positions_angstrom": {"O": [[2.881, 10.138, 2.384], [1.88, 3.971, 11.036], [4.295, 4.699, 9.441], [7.331, 2.469, 10.729], [0.344, 9.613, 2.775], [7.008, 1.586, 7.784], [4.389, 1.873, 2.696], [3.885, 1.525, 5.533], [8.411, 10.536, 1.568], [11.154, 0.421, 10.727], [3.551, 7.0, 9.163], [5.574, 10.866, 0.175], [7.907, 1.835, 2.488], [4.25, 1.644, 8.194], [3.694, 9.987, 8.219], [8.393, 8.3, 0.339], [1.601, 0.586, 4.161], [1.002, 3.456, 8.47], [11.074, 5.448, 5.925], [3.234, 7.346, 0.774], [5.514, 10.197, 3.244], [9.242, 4.924, 8.101], [3.762, 10.122, 5.402], [2.506, 5.124, 7.04], [0.845, 2.898, 5.621], [9.581, 5.981, 10.696], [3.945, 4.766, 4.756], [10.448, 3.795, 3.159], [0.911, 6.172, 3.188], [6.785, 5.459, 10.529], [4.544, 2.354, 10.981], [11.031, 1.022, 2.001], [0.211, 8.973, 0.402], [5.992, 4.165, 6.873], [8.803, 0.19, 9.881], [8.461, 5.565, 4.32], [5.526, 8.195, 10.441], [10.131, 1.835, 7.742], [6.7, 9.682, 5.633], [6.47, 7.257, 7.615], [0.824, 8.682, 8.326], [6.058, 6.972, 1.522], [10.349, 3.15, 11.051], [9.205, 10.544, 6.668], [5.942, 6.74, 5.062], [6.812, 1.233, 5.18], [1.717, 0.945, 8.979], [4.054, 7.781, 3.378], [8.563, 4.57, 1.507], [6.448, 9.886, 8.31], [3.951, 7.926, 6.567], [8.847, 3.375, 5.81], [9.049, 8.836, 8.834], [2.219, 1.405, 0.524], [1.883, 3.313, 2.899], [9.114, 7.349, 6.518], [9.786, 1.035, 4.577], [9.664, 6.939, 2.167], [2.739, 9.961, 11.046], [4.307, 4.815, 1.295], [6.384, 4.0, 3.431], [9.208, 9.128, 3.893], [1.085, 10.841, 6.68], [1.154, 8.427, 5.182], [0.896, 6.242, 9.661]], "Y": [[8.621, 4.115, 10.106], [10.949, 10.31, 4.88], [10.198, 6.962, 8.707], [10.128, 6.887, 4.461], [9.255, 1.24, 0.575], [2.151, 1.627, 6.977], [1.946, 8.065, 3.01], [7.427, 9.869, 10.369], [1.883, 8.128, 10.311], [6.072, 1.606, 1.179], [7.735, 5.524, 6.353], [3.667, 0.451, 10.03], [4.639, 9.115, 1.311], [5.369, 2.987, 5.005], [10.87, 5.061, 1.359], [1.737, 4.771, 4.76], [7.693, 10.921, 3.711], [5.703, 2.989, 9.076], [5.415, 0.256, 6.887], [4.527, 5.79, 6.711], [5.156, 5.792, 3.162], [10.542, 10.756, 8.679]], "Zr": [[1.188, 10.747, 1.134], [0.272, 2.059, 3.631], [2.166, 9.149, 6.843], [8.529, 1.431, 6.519], [7.972, 8.899, 7.102], [5.124, 8.625, 4.87], [2.293, 5.007, 9.022], [10.606, 3.776, 6.953], [4.804, 6.18, 10.93], [0.883, 2.262, 10.268], [8.389, 3.716, 3.348], [7.926, 6.459, 0.828], [9.725, 8.955, 1.797], [5.001, 8.402, 8.503], [3.578, 0.287, 3.81], [3.176, 3.134, 1.323]]}}, "structure_relaxed_by_dft": {"cubic_cell_side_angstrom": 11.147, "positions_angstrom": {"O": [[2.883, 10.12, 2.381], [1.874, 3.976, 11.028], [4.291, 4.688, 9.415], [7.33, 2.472, 10.723], [0.347, 9.595, 2.767], [7.007, 1.586, 7.775], [4.374, 1.874, 2.701], [3.888, 1.505, 5.534], [8.408, 10.526, 1.552], [11.144, 0.427, 10.717], [3.546, 6.983, 9.166], [5.57, 10.874, 0.189], [7.906, 1.829, 2.488], [4.252, 1.642, 8.188], [3.682, 9.97, 8.21], [8.37, 8.284, 0.341], [1.6, 0.581, 4.146], [0.99, 3.458, 8.465], [11.057, 5.445, 5.911], [3.209, 7.346, 0.789], [5.503, 10.18, 3.251], [9.234, 4.93, 8.086], [3.746, 10.093, 5.398], [2.491, 5.106, 7.04], [0.849, 2.897, 5.612], [9.564, 5.981, 10.684], [3.943, 4.756, 4.761], [10.445, 3.799, 3.149], [0.907, 6.164, 3.165], [6.765, 5.447, 10.524], [4.539, 2.359, 10.974], [11.016, 1.026, 2.003], [0.208, 8.964, 0.394], [5.996, 4.155, 6.87], [8.795, 0.194, 9.865], [8.449, 5.568, 4.299], [5.507, 8.196, 10.439], [10.122, 1.839, 7.732], [6.697, 9.666, 5.63], [6.471, 7.24, 7.621], [0.817, 8.673, 8.313], [6.043, 6.973, 1.525], [10.339, 3.148, 11.037], [9.196, 10.536, 6.661], [5.944, 6.721, 5.068], [6.804, 1.219, 5.179], [1.718, 0.943, 8.968], [4.051, 7.76, 3.385], [8.555, 4.556, 1.5], [6.438, 9.879, 8.31], [3.957, 7.907, 6.573], [8.846, 3.377, 5.788], [9.044, 8.835, 8.835], [2.215, 1.408, 0.53], [1.879, 3.316, 2.899], [9.107, 7.353, 6.504], [9.773, 1.035, 4.571], [9.662, 6.931, 2.158], [2.736, 9.959, 11.039], [4.304, 4.811, 1.298], [6.378, 3.982, 3.43], [9.203, 9.121, 3.875], [1.08, 10.829, 6.668], [1.147, 8.407, 5.166], [0.888, 6.244, 9.672]], "Y": [[8.617, 4.118, 10.089], [10.95, 10.298, 4.863], [10.19, 6.966, 8.702], [10.124, 6.891, 4.45], [9.244, 1.248, 0.575], [2.15, 1.626, 6.97], [1.955, 8.045, 2.967], [7.417, 9.865, 10.369], [1.887, 8.133, 10.292], [6.07, 1.632, 1.19], [7.72, 5.538, 6.341], [3.668, 0.455, 10.027], [4.641, 9.104, 1.31], [5.359, 2.98, 5.007], [10.873, 5.063, 1.34], [1.734, 4.776, 4.75], [7.691, 10.905, 3.701], [5.705, 2.987, 9.072], [5.422, 0.256, 6.885], [4.519, 5.768, 6.726], [5.157, 5.78, 3.168], [10.535, 10.745, 8.666]], "Zr": [[1.182, 10.745, 1.135], [0.275, 2.068, 3.631], [2.162, 9.133, 6.824], [8.529, 1.432, 6.496], [7.965, 8.899, 7.107], [5.121, 8.607, 4.874], [2.287, 5.007, 9.031], [10.597, 3.778, 6.949], [4.802, 6.167, 10.924], [0.882, 2.264, 10.257], [8.389, 3.713, 3.353], [7.916, 6.445, 0.844], [9.717, 8.944, 1.78], [4.994, 8.392, 8.496], [3.583, 0.273, 3.805], [3.17, 3.131, 1.326]]}}, "run_times": ["melt and quench on the learned potential PET-MAD-S 1.6 (with VASP's single points, to correct its pressure), 6 runs (98 to 103 atoms): 5,870 to 11,042 s each on 4 vCPUs (AMD EPYC).", "r²SCAN+rVV10 relaxation in VASP, 6 runs (98 to 103 atoms): 220 to 896 s each on 16 vCPUs (AMD EPYC, Intel Xeon).", "r²SCAN response to a field in VASP, 4 runs (98 to 103 atoms): 2,141 to 2,856 s each on 16 vCPUs (AMD EPYC).", "r²SCAN+rVV10 force constants in VASP, 4 runs (98 to 103 atoms): 301 to 606 s each on 16 vCPUs (AMD EPYC).", "r²SCAN+rVV10 elastic constants in VASP, 6 runs (98 to 103 atoms): 696 to 1,321 s each on 16 vCPUs (AMD EPYC, Intel Xeon).", "HSE06 levels in VASP, 4 runs (98 to 103 atoms): 183 to 528 s each on 16 vCPUs (AMD EPYC, Intel Xeon).", "r²SCAN optical spectrum in VASP, 4 runs (98 to 103 atoms): 965 to 1,208 s each on 16 vCPUs (AMD EPYC, Intel Xeon)."]}